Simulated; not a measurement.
{"formula": "Zr2Al3", "space_group": "Fdd2", "property": "plasma frequency and Fermi velocity", "method": {"name": "r²SCAN", "program": "The DFT code and BoltzTraP2 26.3.1", "known_error": "In our tests on 28 metals, its plasma frequencies missed the measured ones by 13% in the median and were mostly too high, most of all in the magnets Fe and FeSn, at 1.7 and 2.6 times the measured."}, "notes": ["BoltzTraP2 interpolated the bands from 195 irreducible k-points. The sums over the Fermi surface are at 300 K, without spin–orbit coupling. The plasma frequency is Drude's, unscreened. All electrons are taken to have one mean free path λ, which isn't calculated. Correlations that make electrons heavier are left out."], "values": {"plasma_frequency_eV": 3.15, "rms_fermi_velocity_1e5_m_per_s": 3.83, "resistivity_times_mean_free_path_1e-16_ohm_m2": 20.1, "lowest_plasma_frequency_eV": 2.46, "highest_plasma_frequency_eV": 3.92, "resistivity_times_mean_free_path_along_best_axis_1e-16_ohm_m2": 13.9, "resistivity_times_mean_free_path_along_worst_axis_1e-16_ohm_m2": 29.2}, "structure": {"cell": {"a": 9.589, "b": 13.944, "c": 5.569}, "sites": [["Zr", "16b", 0.0688, 0.1973, 0], ["Al", "8a", 0, 0, 0.1405], ["Al", "16b", 0.069, 0.1156, 0.5077]], "relaxed_in": "r²SCAN", "starting_structure": "a calculated one from the Materials Project"}, "ground_state": {"method": "r²SCAN", "program": "dft", "energy_above_hull_meV_per_atom": 8, "magnetic_order": "none"}, "notes_on_the_results": {"notes": ["The plasma frequency is 3.92 eV along c, 2.91 along a and 2.46 along b, with a root mean square of 3.15.", "The resistivity times λ is 13.9 × 10⁻¹⁶ Ω m² along c, 23.1 along a and 29.2 along b, with a harmonic mean of 20.1."]}, "run_times": {"this_property": ["r²SCAN single point with band energies, 3 runs (10 atoms, 245 k-points): from 6 s (bands at 88 k-points) to 23 s (bands at 320 k-points) on 16 vCPUs, summing to 47 s.", "BoltzTraP2, band interpolation and Boltzmann transport, 2 runs (10 atoms): 3 s (4 bands, 88 irreducible k-points) and 3 s (5 bands, 195 irreducible k-points) on 4 vCPUs (AMD EPYC).", "Together these used 13 vCPU-minutes."]}}